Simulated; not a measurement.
{"formula": "In2VF4", "space_group": "Pbam", "property": "magnetic moments under pressure", "method": {"name": "r²SCAN+U (U = 1 eV on V), from cells of slightly less and more volume with the shape and atoms relaxed, at 0 K", "program": "dft", "known_error": "In our tests of r²SCAN on three strongly magnetic metals, the net moment's fall with pressure was within 12% of the measured one in two of them, but three times too small in YFe₂, and in 29 crystals whose d ln m/d ln V was 1 or more, another meta-GGA found no magnetic order in half, and typically differed by a factor of two in the rest."}, "notes": ["The remaining notes are on the crystal's structure and ground state.", "r²SCAN+U can choose the wrong magnetic order, or give one to a crystal that really has none."], "caution": "Some of these results are doubtful; see the notes after them.", "values": {"log_moment_slope_with_log_volume": 0.06, "hydrostatic_bulk_modulus_GPa": 14.4}, "structure": {"cell": {"a": 8.475, "b": 9.231, "c": 3.233}, "sites": [["In", "4g", 0.1415, 0.3449, 0], ["V", "2b", 0, 0, 0.5], ["F", "4g", 0.1333, 0.0802, 0], ["F", "4h", 0.1479, 0.8218, 0.5]], "relaxed_in": "r²SCAN+U (U = 1 eV on V)", "starting_structure": "a calculated one from the Alexandria database"}, "ground_state": {"method": "r²SCAN+U", "program": "dft", "energy_above_hull_meV_per_atom": 83, "magnetic_order": "antiferromagnetic"}, "notes_on_the_results": {"notes": ["With 2% less and more volume (steps of 0.02 in ln V), and the shape and atoms relaxed, in the same magnetic order, the pressure changes by +0.26 and −0.31 GPa, which is a bulk modulus of 14.4 GPa. Each 1% of volume changes a by 1.11%, b by −0.36% and c by 0.25%.", "The integral of the spin density's size, which is 0.43 μB per atom, changes by −0.12% when squeezed and by +0.10% when stretched, so d ln m/d ln V is 0.06.", "In this method a strain lowers the structure's energy, so it is mechanically unstable, and these results are for it with its symmetry kept.", "The remaining notes are on the crystal's structure and ground state.", "The crystal comes out as a metal with its U, which suits insulators: a U favours moments, and an order of charges or orbitals that would open a gap can be missed."]}, "run_times": {"this_property": ["r²SCAN+U relaxation in a fixed cell, 8 runs (28 atoms, 200 k-points, spin-polarised): from 46 s (1 step) to 95 s (4 steps) on 16 vCPUs (AMD EPYC), summing to 10 min."]}}